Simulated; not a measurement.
{"formula": "Pd12Cu3Zn", "space_group": "P4/mmm", "property": "magnetic ground state among collinear orders", "method": {"name": "r²SCAN", "program": "dft", "known_error": "On metals with no moment on V to Ni or in an f shell in our tests, it told rightly whether a magnet has a net moment or is an antiferromagnet in 4 of 7, gave moments to 7 of 18 that have no magnetic order, and made weak magnets' moments several times too large. Its competing phases and elements may have used any of our builds. Put on one zero, their energies agreed within 0.13 meV per atom in nine of ten, but about one magnetic run in fifty ended in another state."}, "values": {"magnetic_order": "none", "kind_of_order_is_decided_in_this_method": true, "net_moment_μB_per_formula_unit": 0.0}, "structure": {"cell": {"a": 3.85, "c": 15.35}, "sites": [["Pd", "1a", 0, 0, 0], ["Pd", "1b", 0, 0, 0.5], ["Pd", "2g", 0, 0, 0.2486], ["Pd", "4i", 0, 0.5, 0.1243], ["Pd", "4i", 0, 0.5, 0.3735], ["Cu", "1c", 0.5, 0.5, 0], ["Cu", "2h", 0.5, 0.5, 0.2491], ["Zn", "1d", 0.5, 0.5, 0.5]], "relaxed_in": "r²SCAN", "starting_structure": "a calculated one from the Alexandria database"}, "ground_state": {"method": "r²SCAN", "program": "dft", "energy_above_hull_meV_per_atom": 14}, "notes_on_the_results": {"notes": ["No lower state came from starting with parallel or opposed spins. The first, coarse run had moments, which died in the relaxation."]}}